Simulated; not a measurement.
{"formula": "ZrFe", "space_group": "Cmcm", "property": "plasma frequency and Fermi velocity", "method": {"name": "r²SCAN", "program": "The DFT code and BoltzTraP2 26.3.1", "known_error": "In our tests on 28 metals, its plasma frequencies missed the measured ones by 13% in the median and were mostly too high, most of all in the magnets Fe and FeSn, at 1.7 and 2.6 times the measured."}, "notes": ["BoltzTraP2 interpolated the bands from 630 irreducible k-points. The sums over the Fermi surface are at 300 K, without spin–orbit coupling. The plasma frequency is Drude's, unscreened. All electrons are taken to have one mean free path λ, which isn't calculated. Correlations that make electrons heavier are left out.", "These are the figures of the magnetic order that is given, and can change much with that order.", "The remaining notes are on the crystal's structure and ground state.", "r²SCAN puts the magnetic metals Cr, Fe and Co too low in energy beside many of their compounds, so one that has been made can seem unstable, most of all where that element is among its competing phases.", "r²SCAN can give a metal moments that are too large, or that the real one lacks, and can choose the wrong order."], "values": {"plasma_frequency_eV": 3.3, "rms_fermi_velocity_1e5_m_per_s": 2.83, "resistivity_times_mean_free_path_1e-16_ohm_m2": 14.0, "lowest_plasma_frequency_eV": 2.01, "highest_plasma_frequency_eV": 4.43, "resistivity_times_mean_free_path_along_best_axis_1e-16_ohm_m2": 8.23, "resistivity_times_mean_free_path_along_worst_axis_1e-16_ohm_m2": 33.6}, "structure": {"cell": {"a": 3.447, "b": 10.409, "c": 3.906}, "sites": [["Zr", "4c", 0, 0.1462, 0.25], ["Fe", "4c", 0, 0.4286, 0.25]], "relaxed_in": "r²SCAN", "starting_structure": "a guess, made by putting other elements into a known structure and scaling its cell"}, "ground_state": {"method": "r²SCAN", "program": "dft", "energy_above_hull_meV_per_atom": 171, "magnetic_order": "antiferromagnetic"}, "notes_on_the_results": {"notes": ["The plasma frequency is 4.43 eV along c, 2.99 along a and 2.01 along b, with a root mean square of 3.30. On their own k-mesh, these sums have 0.91 states per eV and atom at the Fermi level.", "The resistivity times λ is 8.23 × 10⁻¹⁶ Ω m² along c, 15.8 along a and 33.6 along b, with a harmonic mean of 14.0.", "The remaining notes are on the crystal's structure and ground state.", "Another structure of this formula, one built by analogy with a form of ZrCo, in space group Pm-3m, lies 52 meV per atom below the crystal."]}, "run_times": {"this_property": ["r²SCAN single point with band energies, 5 runs (8 atoms, 616 k-points, spin-polarised): from 12 s (bands at 110 k-points) to 29 s (bands at 630 k-points) on 16 vCPUs, summing to 94 s.", "BoltzTraP2, band interpolation and Boltzmann transport, 3 runs (8 atoms): from 5 s (14 bands, 110 irreducible k-points) to 7 s (18 bands, 630 irreducible k-points) on 4 vCPUs (AMD EPYC), summing to 18 s.", "Together these used 26 vCPU-minutes."]}}